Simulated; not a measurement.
{"material": "amorphous La₀.₆Ba₀.₄O₁.₃ on 4H-SiC", "family": "amorphous insulators on GaN and silicon carbide", "design": {"channel": "4H-SiC", "host": "La", "guest": "Ba", "share": 0.4, "nitrogen": 0}, "what": "band alignment of amorphous La₀.₆Ba₀.₄O₁.₃ on 4H-SiC(0001)", "method": "The line-up is the mean of 8 stacks in r²SCAN, and the insulator's edges are the median of 5 vibrating cells in dielectric-dependent PBE0. All were quenched with the learned potential PET-MAD. The channel's edges are HSE06's, with spin–orbit coupling. The code is our DFT code, but for the channel's lattice and spin–orbit shift and the permittivity, which are VASP's. The interfaces are abrupt, with no interlayer. A stack has a gap if r²SCAN gives it over 0.3 eV at its one k-point. The others are averaged in, and the barriers are unsound if they are the majority. VASP is version 6.6.1, in our patched build r9 for the channel, and its unpatched build for the permittivity. Stacks and cells of the glass are tested by their structures, with limits of our own, and those that fail are left out of the means. A stack fails if no chain of bonds leads through its insulator, if it holds a molecule of N₂, or if it partly crystallised. A cell of the glass fails for either of the last two reasons, and also counts as partly crystallised if neighbouring cations' bond-order vectors q₆ overlap by over 0.5 on average. One with a bond between two anions is also run in r²SCAN on 2×2×2 k-points, and fails unless it has a gap of at least 0.5 eV there. Any that fail several tests are counted under only one. The method's own check against measurements was made without these tests. In 1 of the 5 cells of the glass that count, the relaxation stopped with a force of over 0.1 eV/Å left. The largest is 0.12 eV/Å. The optical permittivity is from r²SCAN in VASP.", "check_against_measurements": {"summary": "Barriers for holes were compared with 18 photoemission values from three groups, mostly of simple oxides on GaN. A change of insulator within one group's values was 0.63 eV off, against 1.03 eV for predicting no change, but among the metal oxides alone it was hardly better than predicting no change. Barriers for electrons failed the same check (1.6 eV off, no better than no change), and oxynitrides, the interface's own dipole and the other properties are unchecked.", "properties": {"barrier for holes": {"bar": "missed, with an error in a change of 0.63 eV, where 0.5 was allowed and predicting no change gives 1.03", "least_change_taken_as_resolved": "0.65 eV"}}, "failed": {"barrier for electrons": "an error in a change of 1.63 eV, against a bar of 0.50 and 1.60 for predicting no change"}}, "known_limit": "Against 12 measured cases on GaN and SiC, ten of this method's conduction edges were within about 0.8 eV, as often high as low. MgO's was about 3 eV too low, and that of an oxide of Al and Ti 1.5 eV too high. So a change in the barrier for electrons between insulators was no better than predicting none.", "caveats": ["By our own rule, a cell is partly crystallised if its cations' strongest Bragg peak is over half a perfect crystal's. Glassy ones have 0.15 to 0.4 of it, and some lie between.", "The hybrid's gaps of these glasses can miss those of real films by about 2 eV either way. Silica's is 9.9 eV against a measured 8.9 (Afanas'ev and Stesmans, 2000), and MgO's barriers on GaN are 2.3 eV for holes and 0.1 for electrons, against a measured 1.2 and 2.8 (Supardan and colleagues, 2019)."], "percent_of_stacks_with_a_gap": 100.0, "channel_gap_ev": 3.137, "values": {"electron_barrier_ev": -0.242, "hole_barrier_ev": 1.693, "insulator_gap_ev": 4.589, "density_g_cm3": 5.429, "optical_permittivity": 3.772}, "standard_errors_of_sampling": {"electron_barrier_ev": 0.144, "hole_barrier_ev": 0.123, "insulator_gap_ev": 0.081, "density_g_cm3": 0.052, "optical_permittivity": 0.034}, "tests_of_the_structures": {"stacks": {"calculated": 10, "passed": 8, "partly_crystallised": 2}, "cells_of_the_glass": {"calculated": 6, "passed": 5, "partly_crystallised": 1}}, "definitions": "The barrier for holes is the channel's valence edge less the insulator's, and that for electrons is the insulator's conduction edge less the channel's. By our own rule, the glass's valence edge passes over one filled level for every 20 anions, which in oxides usually puts it 0.2 to 0.7 eV under the highest, and with nitrogen can put it further. Its conduction edge passes over up to as many empty levels that are spread over fewer than ten atoms.", "run_times": ["r²SCAN and HSE06 on the channel's crystal in our DFT code (8 atoms): 8 s on 16 vCPUs (Intel Xeon).", "melt, quench and vibrations of the glass with PET-MAD, 6 runs (92 atoms): 1,150 to 1,596 s each on 4 vCPUs (AMD EPYC).", "r²SCAN relaxation of the glass in our DFT code, 6 runs (92 atoms): 134 to 683 s each on 16 vCPUs (AMD EPYC, Intel Xeon).", "levels of the glass in our DFT code, once with HSE06 and twice with dielectric-dependent PBE0, 6 runs (92 atoms): 277 to 799 s each on 16 vCPUs (AMD EPYC, Intel Xeon).", "melt and quench of the insulator on the channel with PET-MAD, 10 runs (265 atoms): 785 to 1,496 s each on 16 vCPUs (AMD EPYC, Intel Xeon).", "r²SCAN relaxation of the stack in our DFT code, 10 runs (361 atoms): 229 to 478 s each on 16 vCPUs (AMD EPYC, Intel Xeon)."]}